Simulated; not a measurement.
{"formula": "Na6Sr3P4S16", "space_group": "R3m", "property": "electric field gradients and quadrupole couplings", "method": {"name": "r²SCAN", "program": "dft", "known_error": "In our tests on 74 crystals, 83 quadrupole couplings of various elements lay typically 10% from the measured ones, and within 25% four times in five, though small ones can be far off."}, "notes": ["The gradients are for atoms at rest. Vzz is the tensor's principal value of largest size. A coupling is the size of eQVzz/h, for the isotope's tabulated quadrupole moment Q (Stone, IAEA, INDC(NDS)-0833, 2021). A site's number counts its element's sites in the structure's order.", "The remaining notes are on the crystal's structure and ground state.", "The gap in r²SCAN is typically 20 to 30% too narrow, by our tests."], "structure": {"cell": {"a": 19.463, "c": 6.143}, "sites": [["Na", "18c", 0.0239, 0.2409, 0], ["Sr", "9b", 0.2476, 0.7524, 0.1174], ["P", "3a", 0, 0, 0.8575], ["P", "9b", 0.1597, 0.8403, 0.4441], ["S", "3a", 0, 0, 0.5204], ["S", "9b", 0.0999, 0.9001, 0.3747], ["S", "9b", 0.1711, 0.8289, 0.7738], ["S", "9b", 0.2748, 0.7252, 0.6159], ["S", "18c", 0.0971, 0.3669, 0.3049]], "relaxed_in": "r²SCAN", "starting_structure": "a guess, made by putting other elements into another crystal's structure, and relaxing or resizing it with learned potentials"}, "values": {"sites": {"Na": {"Vzz_1e21_V_per_m2": -0.81, "asymmetry": 0.53, "Vzz_axis": "at 20° to its shortest bond (to S)", "isotope": "23Na", "quadrupole_coupling_size_MHz": 2.03, "highest_NQR_line_MHz": 1.06}, "Sr": {"Vzz_1e21_V_per_m2": -5.56, "asymmetry": 0.71, "isotope": "87Sr", "quadrupole_coupling_size_MHz": 41.0, "highest_NQR_line_MHz": 6.55}, "P1": {"Vzz_1e21_V_per_m2": 1.17, "asymmetry": 0.0}, "P2": {"Vzz_1e21_V_per_m2": -0.72, "asymmetry": 0.44}, "S1": {"Vzz_1e21_V_per_m2": 19.3, "asymmetry": 0.0, "isotope": "33S", "quadrupole_coupling_size_MHz": 32.4, "highest_NQR_line_MHz": 16.2}, "S2": {"Vzz_1e21_V_per_m2": 18.9, "asymmetry": 0.04, "isotope": "33S", "quadrupole_coupling_size_MHz": 31.7, "highest_NQR_line_MHz": 15.8}, "S3": {"Vzz_1e21_V_per_m2": 19.0, "asymmetry": 0.12, "isotope": "33S", "quadrupole_coupling_size_MHz": 31.9, "highest_NQR_line_MHz": 16.0}, "S4": {"Vzz_1e21_V_per_m2": 19.5, "asymmetry": 0.1, "isotope": "33S", "quadrupole_coupling_size_MHz": 32.7, "highest_NQR_line_MHz": 16.4}, "S5": {"Vzz_1e21_V_per_m2": 19.4, "asymmetry": 0.05, "isotope": "33S", "quadrupole_coupling_size_MHz": 32.6, "highest_NQR_line_MHz": 16.3}}}, "ground_state": {"method": "r²SCAN", "program": "dft", "energy_above_hull_meV_per_atom": 3, "magnetic_order": "none"}, "run_times": {"this_property": ["r²SCAN single point with electric field gradients (29 atoms, 56 k-points): 54 s on 4 vCPUs (Intel Xeon)."]}}